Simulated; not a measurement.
{"formula": "Sr3CuRhO6", "space_group": "C2/c", "property": "surface energy and band edges", "of": {"face": "(0 0 1)", "terminations": ["Sr, with O at 0.36 Å beneath it as cut", "O, with SrCu at 0.24 Å beneath it as cut"]}, "method": {"name": "r²SCAN on a slab, with HSE06 for the band edges that are marked so", "program": "dft", "known_error": "Magnets with a gap are untested, and on ten faces of other crystals ionisation energies were on average 0.8 eV too low in r²SCAN and 0.4 eV off in HSE06, and up to 1.7 and 1.1 too low."}, "notes": ["The slab was started in the crystal's magnetic order, and no other was tried at the face.", "The moments are sizes, for each element's outermost atoms, however deep those lie. Each is within a sphere whose radius is about 0.4 of its atom's shortest bond, so a change in that bond at the face changes the value by that alone.", "The cut breaks 22.4 Sr–O (2.49 to 2.76 Å), 2.2 Cu–O (1.99 Å) and 2.2 Rh–O (2.05 Å) bonds per nm², besides 2.2 Cu–O (2.87 Å) contacts, for the two new faces together.", "The slab's two sides differ, so its energy and stress are their means, and any pair of numbers is in the order of the terminations.", "The slab's atoms weren't shaken in DFT, so any distortion that orders the orbitals at the face may have been missed. In our tests with a U on six faces whose ions have a choice of orbitals, shaking lowered two surface energies, by 12 and 23%.", "The slab is bare and stoichiometric. A learned potential (PET-OMat) chose its cut and starting positions, from which r²SCAN relaxed it, with its middle held. A reconstruction may have been missed.", "The remaining notes are on the crystal's structure and ground state.", "r²SCAN can choose the wrong magnetic order, or give one to a crystal that really has none."], "caution": "Some of these results are doubtful; see the notes after them.", "values": {"mean_surface_energy_J_per_m2": 1.25, "ionisation_energy_eV": [2.94, 3.74], "electron_affinity_eV": [2.74, 3.55], "ionisation_energy_hse06_eV": [4.47, 4.59], "electron_affinity_hse06_eV": [2.95, 3.07], "mean_tensile_surface_stress_averaged_over_directions_N_per_m": 0.3, "outer_atoms_move_out_from_slab_middle_A": [{"Sr": -0.2}, {"O": -0.1}], "moment_within_spheres_of_topmost_atoms_μB": [{"Rh": 0.54, "Cu": 0.61}, {"Rh": 0.5, "Cu": 0.51}], "their_moment_within_spheres_in_the_crystal_μB": [{"Rh": 0.49, "Cu": 0.59}, {"Rh": 0.49, "Cu": 0.59}]}, "structure": {"cell": {"a": 9.214, "b": 9.7, "c": 6.709, "beta": 91.97}, "sites": [["Sr", "4e", 0, 0.1044, 0.25], ["Sr", "8f", 0.1869, 0.4249, 0.3759], ["Cu", "4e", 0, 0.6907, 0.25], ["Rh", "4c", 0.25, 0.25, 0], ["O", "8f", 0.0574, 0.3403, 0.0355], ["O", "8f", 0.1447, 0.0766, 0.9295], ["O", "8f", 0.211, 0.3167, 0.7139]], "relaxed_in": "r²SCAN", "starting_structure": "a calculated one from the Materials Project", "slab": {"atoms": 66, "thickness_A": 20.1, "surface_cell": {"a": 6.69, "b": 6.69, "gamma": 92.9}}}, "ground_state": {"method": "r²SCAN", "program": "dft", "energy_above_hull_meV_per_atom": 0, "magnetic_order": "ferrimagnetic"}, "notes_on_the_results": {"notes": ["HSE06 changes the step in potential across the face by 0.5 eV, far more than usual, so its band edges are less sure.", "The remaining notes are on the crystal's structure and ground state.", "Without a U, the gap in r²SCAN of a compound with moments on an open d shell can be several times too narrow.", "The ground state leaves out spin–orbit coupling, which is strong on Rh, and can change or remove the moments, and with them the order and any gap."]}, "run_times": {"this_property": ["The learned potential PET-OMat, first guess at the structure, which DFT may not use (22 atoms): 7 s on 4 vCPUs (Intel Xeon).", "The learned potential PET-OMat, screening and relaxations of candidate slabs, 3 runs (at most 96 atoms): from 49 s (1 face) to 5.3 min (15 faces) on 16 vCPUs, summing to 8.1 min.", "r²SCAN relaxation in a fixed cell, 7 runs (spin-polarised, cell with vacuum): from 2.5 min (66 atoms, 12 k-points, 5 steps) to 4.6 min (110 atoms, 12 k-points, 4 steps) on 16 vCPUs, summing to 26 min.", "r²SCAN single point, 14 runs (spin-polarised): from 31 s (22 atoms, 120 k-points) to 8.4 min (44 atoms, 81 k-points, cell with vacuum) on 16 vCPUs, summing to 38 min.", "r²SCAN single point with band energies, 4 runs (spin-polarised): from 17 s (22 atoms, 75 k-points, bands at 1 k-point) to 13 min (66 atoms, 81 k-points, bands at 20 k-points, cell with vacuum) on 16 vCPUs (Intel Xeon), summing to 26 min.", "r²SCAN single point with band energies (22 atoms, 3×3×3 k-mesh, bands at 1 k-point, spin-polarised): 18 s on 4 vCPUs (Intel Xeon).", "HSE06 single point with band energies (22 atoms, 3×3×3 k-mesh, bands at 5 k-points, spin-polarised): 82 s on 16 vCPUs (AMD EPYC).", "HSE06 single point, 3 runs (spin-polarised, cell with vacuum): from 10 min (66 atoms, 6 k-points) to 16 min (44 atoms, 9 k-points) on 16 vCPUs (Intel Xeon), summing to 42 min.", "Together these used 38 vCPU-hours.", "These runs were for 3 cuts of its faces together."]}}